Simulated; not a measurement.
{"formula": "Mg8InSn4", "space_group": "Pm-3m", "property": "relaxed structure and formation energy", "method": {"name": "r²SCAN", "program": "dft", "known_error": "On alloys and other crystals with few anions or none in our tests, it missed measured formation enthalpies by 0.05 eV per atom and volumes by 1.5% on average. Its competing phases and elements may have used any of our builds. Put on one zero, their energies agreed within 0.13 meV per atom in nine of ten, but about one magnetic run in fifty ended in another state."}, "notes": ["A learned potential took the relaxation's first steps, and DFT finished it. No distortion of lower symmetry was looked for, except any that an order of spins or orbitals brings, so the crystal may be unstable against one.", "The values with spin–orbit coupling rest on a further run, with no atom moved. All the others leave it out.", "The hull is built from a list of measured and predicted phases of these elements, in the same method. Most of those were relaxed by a learned potential and then loosely by DFT, which in a few left the potential's cell as it was.", "The states at the Fermi level are averaged over about 0.1 eV.", "A label such as Sn1 counts that element's sites, in the structure's order.", "The formation energy is relative to hcp Mg, tetragonal In and grey Sn.", "Our list of phases has no other structure of this formula, so none was compared.", "r²SCAN puts grey tin, the reference for Sn, about 0.1 eV per atom too far below white tin, the metal (against the real difference in Mehl et al., arXiv:2010.07168). So a metal's formation energy can be about 0.1 eV too high for each Sn atom, as our fit to measured intermetallics also finds, with a wide scatter. That changes its energy above the hull only where elemental Sn is a competing phase."], "values": {"formation_energy_eV_per_atom": -0.162, "energy_above_hull_meV_per_atom": 79, "cohesive_energy_eV_per_atom": 2.4, "band_gap_eV": 0.0, "states_at_fermi_level_per_eV_per_atom": 0.28, "unenhanced_sommerfeld_coefficient_mJ_per_K2_per_mol_of_atoms": 0.66, "density_g_per_cm3": 3.96, "volume_Å3_per_atom": 25.27, "magnetic_order": "none", "formation_energy_with_spin_orbit_eV_per_atom": -0.162, "band_gap_with_spin_orbit_eV": 0.0, "states_at_fermi_level_with_spin_orbit_per_eV_per_atom": 0.27, "dimensions_of_bonding": 3, "is_polar": false, "nearest_neighbours_Å": {"Mg–Sn": 2.93, "Mg–In": 3.04}, "neighbours": {"Mg": "4 Sn (1 at 2.93 and 3 at 3.01 Å), 1 In at 3.04 Å and 6 Mg (3 at 3.38 and 3 at 3.52 Å)", "In": "8 Mg at 3.04 Å and 6 Sn at 3.45 Å", "Sn1": "8 Mg at 2.93 Å [cube]", "Sn2": "8 Mg at 3.01 Å and 2 In at 3.45 Å"}, "lowest_mixture_of_other_formulas": [{"formula": "Mg2Sn", "space_group": "Fm-3m", "share_of_atoms": 0.923, "formation_energy_eV_per_atom": -0.26, "structure_is_from": "the Materials Project"}, {"formula": "In", "share_of_atoms": 0.077}], "energy_above_that_mixture_meV_per_atom": 79}, "structure": {"cell": {"a": 6.9}, "sites": [["Mg", "8g", 0.2547, 0.2547, 0.2547], ["In", "1a", 0, 0, 0], ["Sn", "1b", 0.5, 0.5, 0.5], ["Sn", "3d", 0.5, 0, 0]], "relaxed_in": "r²SCAN", "before_relaxation": {"source": "a calculated one from the Alexandria database", "space_group": "Pm-3m", "cell": {"a": 6.962}, "sites": [["Mg", "8g", 0.2544, 0.2544, 0.2544], ["In", "1a", 0, 0, 0], ["Sn", "1b", 0.5, 0.5, 0.5], ["Sn", "3d", 0.5, 0, 0]]}}, "notes_on_the_results": {"notes": ["No moments survive from a start with parallel spins. The first, coarse run had moments, which died in the relaxation."]}, "run_times": {"relaxation_and_ground_state": ["The learned potential PET-MAD, first guess at the structure, which DFT may not use (13 atoms): 10 s on 4 vCPUs (Intel Xeon).", "r²SCAN single point, 4 runs (13 atoms): from 8 s (5×5×5 k-mesh, light settings) to 15 s (7×7×7 k-mesh) on 4 vCPUs (AMD EPYC), summing to 49 s.", "r²SCAN relaxation, 2 runs (13 atoms, 128 k-points, spin-polarised, 4 steps): 10 to 12 s each on 16 vCPUs (AMD EPYC).", "r²SCAN single point with band energies (13 atoms, 128 k-points, bands at 48 k-points): 8 s on 16 vCPUs (AMD EPYC).", "r²SCAN single point with density of states (13 atoms, 54 k-points, 432-point k-mesh for the density of states): 18 s on 4 vCPUs (AMD EPYC).", "r²SCAN+SOC single point with density of states (13 atoms, 54 k-points, 432-point k-mesh for the density of states): 13 s on 16 vCPUs (AMD EPYC).", "Together these used 17 vCPU-minutes."]}}